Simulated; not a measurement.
{"formula": "TlMgGaO4", "space_group": "R3m", "property": "spin–orbit splittings at the band edges", "method": {"name": "r²SCAN with spin–orbit coupling", "program": "dft", "known_error": "In our tests on 11 semiconductors with no atom heavier than tellurium, r²SCAN's split-off energies were typically 5% under the measured ones (in Carrier and Wei, arXiv:cond-mat/0403409), while its gaps are usually too narrow, and its spin splittings have had only one test against measurement (Sakano et al., arXiv:1205.3005)."}, "notes": ["The bands, and so the gap, were made self-consistent with spin–orbit coupling, with no atom moved.", "Coordinates of k are in the reciprocal axes of the conventional cell.", "The remaining notes are on the crystal's structure and ground state.", "The gap in r²SCAN is typically 20 to 30% too narrow, by our tests."], "structure": {"cell": {"a": 3.405, "c": 25.509}, "sites": [["Tl", "3a", 0, 0, 0], ["Mg", "3a", 0, 0, 0.2117], ["Ga", "3a", 0, 0, 0.7874], ["O", "3a", 0, 0, 0.1241], ["O", "3a", 0, 0, 0.2901], ["O", "3a", 0, 0, 0.7126], ["O", "3a", 0, 0, 0.8633]], "relaxed_in": "r²SCAN", "starting_structure": "a calculated one, made by putting other elements into a structure from the Materials Project or the Crystallography Open Database and relaxing it with the learned potential PET-OMat"}, "values": {"r²SCAN_gap_without_the_coupling_eV": 1.48, "r²SCAN_gap_with_the_coupling_eV": 1.44, "valence_top_at": "near k = (0, 0, 1.47)", "conduction_bottom_at": "Γ", "valence_spin_splitting_meV": 1, "valence_spin_splitting_coefficient_α_eV_Å": 0.07, "conduction_spin_splitting_meV": 0, "conduction_spin_splitting_coefficient_α_eV_Å": 0.05}, "ground_state": {"method": "r²SCAN", "program": "dft", "energy_above_hull_meV_per_atom": 43, "magnetic_order": "none"}, "notes_on_the_results": {"notes": ["Without the coupling, neither edge is a threefold level that lies clear of the other bands, so no split-off energy is given.", "Spins at the valence edge: the band's two branches lie within 1 meV of each other. Near the zone-boundary point k = (0, 0, 1.5) they part by 2αk, with a linear coefficient α of 0.07 eV Å across [0 0 1] and next to nothing along it. The two branches carry next to no spin.", "Spins at the conduction edge: the band's two branches lie within 1 meV of each other. Near Γ they part by 2αk, with a linear coefficient α of 0.05 eV Å across [0 0 1] and next to nothing along it. The spins circle round the point at right angles to k, in Rashba's pattern. Their component along any one axis makes up at most 50% of their squared length, with each direction of k weighted by its splitting squared. Rashba's pattern makes up 100% of the spins' squared length, with the same weights."]}, "run_times": {"this_property": ["r²SCAN+SOC single point with band energies (7 atoms, 121 k-points, with a search for the band edges over many further k-points): 17 s on 16 vCPUs (Intel Xeon)."]}}